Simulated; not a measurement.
{"formula": "UFe2P2", "space_group": "I4/mmm", "property": "orbital make-up of the electronic states", "method": {"name": "r²SCAN, with Löwdin's projections of the states", "program": "our DFT code", "known_error": "In our tests on 61 crystals, our DFT code and VASP agreed within 0.05 eV on a centre and 1 point on a share nine times in ten, but another choice of orbitals often changes a share by 10 to 60% of itself, and typically moves a centre by 0.1 eV, or by 0.3 for an early metal's d and 0.7 for a metal's p."}, "notes": ["Our DFT code projects the states on free atoms' orbitals, made orthogonal by Löwdin's method, and our own script averages over energy, so counts and shares are approximate.", "A shell's centre is the mean energy of the middle 80% of its filled states, over all its element's atoms, and its marks are the means around their 10% and 90% points. Its count includes its share of the bonds, so a formally empty shell has one too.", "Energies are from the Fermi level, and states are counted down to −12 eV, or −17 for U 6d and P 3p. A shell may have gaps between its marks, so its centre is a mean and needn't be a level. Weight in a distant band can pull a mark far out, and the centre too.", "In reality the 5f states of U are much changed by spin–orbit coupling and by correlation, which are left out, so their figures are only a rough guide.", "Densities of states are of both spins, and are converged to about 5%, except beside narrow peaks and in dips. Those at the Fermi level are averaged over about 0.1 eV, so beside a steep edge they take in its tail.", "The rest of the states lies in shells that aren't named, such as most elements' outer s, or in no orbital, as between the atoms. Most metals' empty p shells aren't projected on, so their neighbours' counts and shares take in part of that weight.", "The d shell of U is wide enough to take in part of the neighbours' states, so its weight in the filled states and at the Fermi level can be too high.", "The remaining notes are on the crystal's structure and ground state.", "A partly filled 5f shell has several states in r²SCAN, and a calculation can end in one that is up to 0.1 eV per atom above the lowest, with another gap and another ranking of the magnetic orders. In our tests, r²SCAN's volumes for metals with moments on uranium ran from 4% too small to 7% too large.", "DFT can miss strong correlation in the 5f bands of uranium, so the real states at the Fermi level may be quite different.", "In square sheets of Fe in tetrahedra, r²SCAN gives moments that are too large, and often a gap. Real crystals with such sheets are mostly metals, with smaller moments or, as in FeSe and LiFeAs, no magnetic order.", "r²SCAN can give a metal moments that are too large, or that the real one lacks, and can choose the wrong order."], "caution": "The crystal's structure or ground state is in some doubt; see the notes after the results.", "structure": {"cell": {"a": 3.948, "c": 9.141}, "sites": [["U", "2a", 0, 0, 0], ["Fe", "4d", 0, 0.5, 0.25], ["P", "4e", 0, 0, 0.3714]], "relaxed_in": "r²SCAN", "starting_structure": "a calculated one from the Materials Project"}, "values": {"filled_shells": {"U 6d": {"electrons_per_atom": 3.0, "centre_eV": null, "lower_mark_eV": null, "upper_mark_eV": -0.8}, "U 5f": {"electrons_per_atom": 3.0, "centre_eV": -1.04, "lower_mark_eV": -3.0, "upper_mark_eV": -0.4}, "Fe 3d": {"electrons_per_atom": 6.9, "centre_eV": -2.34, "lower_mark_eV": -4.9, "upper_mark_eV": -0.6}, "P 3p": {"electrons_per_atom": 3.5, "centre_eV": -5.06, "lower_mark_eV": -7.3, "upper_mark_eV": -2.2}}, "states_at_the_fermi_level_per_eV_per_atom": 0.72, "mean_states_per_eV_per_atom_in_ranges_from_the_fermi_level": {"−1.5 to 0 eV": 1.18, "−0.3 to 0 eV": 0.62, "0 to 0.3 eV": 0.67, "0 to 1.5 eV": 1.15}, "shares_at_the_fermi_level_percent": {"Fe 3d": 51, "U 5f": 31, "P 3p": 7, "U 6d": 7, "the rest": 4}, "states_at_the_fermi_level_per_eV_per_atom_of_its_element": {"U 6d": 0.24, "U 5f": 1.1, "Fe 3d": 0.92, "P 3p": 0.12}}, "ground_state": {"method": "r²SCAN", "program": "our DFT code", "energy_above_hull_meV_per_atom": 0, "magnetic_order": "ferrimagnetic"}, "notes_on_the_results": {"notes": ["Part of U 6d lies far down, among the s bands, which pull its lower mark down to −10.9 eV, and can pull its centre too, which comes out at −3.87 eV, so neither is given as a value.", "Within 1.5 eV of the Fermi level the density of states, per eV and atom and averaged over about 0.1 eV, is highest (2.35) at −0.95 eV. It stays above half of that from −1.28 to −0.73 eV. Within 1.5 eV of the Fermi level it is lowest (0.49) at +0.45 eV.", "The remaining notes are on the crystal's structure and ground state.", "The ground state's moments on uranium are the spins alone, without the orbital moments that spin–orbit coupling brings. The real moments on uranium, and their order, may be quite different, and in many such metals they vanish."]}, "run_times": {"this_property": ["Our DFT code, r²SCAN single point with density of states (5 atoms, 10×10×10 k-mesh, 18×18×18 k-mesh for the density of states, spin-polarised): 23 s on 16 vCPUs (AMD EPYC)."]}}